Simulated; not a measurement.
{"formula": "Ba2TiSnO6", "space_group": "Fm-3m", "property": "point defect", "of": {"defect": "Ti vacancy"}, "method": {"name": "HSE06 supercell at one k-point, with the atoms held where r²SCAN left them after a search in PBEsol, and corrected for its size", "program": "VASP 6.6.1, with our DFT code for the band gap and the permittivities, and pydefect 0.10.1 for the correction"}, "notes": ["At a charge of −2 or above, the vacancy's holes can bond the anions around it in many ways. So further starting structures brought those anions together, or moved one towards the empty site. The most promising new structures, if any, were also relaxed in r²SCAN, and count where it finds them clearly lower. A still lower one isn't ruled out.", "Only the nearest neighbours are listed, so longer bonds may be left out.", "In such a compound of Ti, HSE06's gap may be too wide as well as too narrow, and the levels' depths err with it.", "The remaining notes are on the crystal's structure and ground state.", "In a wide-gap oxide of Ti, V, Nb, Ta, Mo or W, the gap in r²SCAN is typically 0 to 15% below the measured edge of absorption, by our tests."], "caution": "Some of these results are doubtful; see the notes after them.", "structure": {"cell": {"a": 8.124}, "sites": [["Ba", "8c", 0.25, 0.25, 0.25], ["Ti", "4a", 0, 0, 0], ["Sn", "4b", 0.5, 0.5, 0.5], ["O", "24e", 0.2441, 0, 0]], "relaxed_in": "r²SCAN", "starting_structure": "a calculated one from the Alexandria database"}, "values": {"host_band_gap_eV": 4.48, "stable_charges": null, "transition_levels": [{"charges": "+4/+3", "above_valence_band_eV": null, "below_conduction_band_eV": null}, {"charges": "+3/+1", "above_valence_band_eV": null, "below_conduction_band_eV": null}, {"charges": "+1/0", "above_valence_band_eV": 1.17, "below_conduction_band_eV": 3.31}, {"charges": "0/-4", "above_valence_band_eV": 1.47, "below_conduction_band_eV": 3.01}]}, "ground_state": {"method": "r²SCAN", "program": "our DFT code", "energy_above_hull_meV_per_atom": 0, "magnetic_order": "none"}, "notes_on_the_results": {"notes": ["Charges from +4 to −4 were calculated, in a supercell of 60 atoms whose images lie 9.9 Å apart. There, at one mean-value k-point, away from Γ, VASP relaxed 58 defect structures with PBEsol, and then, with r²SCAN, the best at each charge that the defect held. A relaxation stops, often at its first step in the second functional, once it is predicted to gain under 4 meV more in the first or 8 meV in the second, and that gain is counted. One that runs out of steps may have up to 50 meV left. The size correction (after Kumagai and Oba) uses a static permittivity of 30.", "VASP then ran HSE06 on ten of the defect's structures and on the perfect cell, with the atoms held. Those are the states that were stable in r²SCAN or might become so, and the hybrid hasn't tested any other charge. The valence-band top is the perfect cell's highest level, moved by r²SCAN's step from its k-point to the true top, and the gap of 4.5 eV is HSE06's by our DFT code. These values leave out spin–orbit coupling, which hardly changes the ground state's gap.", "The study in r²SCAN has these doubts. At a charge of +3, but for the move of the valence-band top to HSE06's, holes are bound hardly more deeply than in the perfect crystal, if at all, and may lie on the host. So that charge isn't counted. The closed shell at a charge of +2 came out unstable beside a stable open one, from whose structure it wasn't started. So a lower form or spin of it may have been missed, and its energy and levels aren't settled. With the Fermi level at the conduction-band bottom, Sn on Ti's site and a distant vacancy of Sn together may cost less, so there this vacancy may turn into such a pair. Whether a charge more positive than +2 is stable isn't known, since that turns on an energy that this method can't give. The hybrid ran only on its structures, so a level beside a charge of +3 and +2 isn't settled here either.", "A hybrid can put a charge's structures and spins in another order than r²SCAN does, and tends to favour bonds between anions. So any other one that r²SCAN had relaxed was to be repeated too, if by r²SCAN's differences of energy it would come within 0.2 eV of being stable in HSE06, or within 0.8 eV where it has more such bonds than r²SCAN's choice. That added three runs, at a charge of +3 and 0. For the charge of +3, a state with one more such bond and one unpaired electron lies 0.38 eV below the first one that HSE06 ran, and takes its place. r²SCAN had put it about as low as its own choice.", "The level (+1/0) lies 1.17 eV above the valence-band top and 3.31 eV below the conduction-band bottom. (0/−4) lies 1.47 eV above the valence-band top and 3.01 eV below the conduction-band bottom. It takes more than one electron at once (negative U), and there the charge −1 lies 0.17 eV higher, −2 lies 0.76 eV higher and −3 lies 0.22 eV higher.", "At a charge of −4, its 6 nearest O (at first 1.98 Å away) move about 0.2 Å outwards. At a charge of 0, one O atom nearby moves 1.6 Å towards the site, and then has 2 O at 1.48 Å. At a charge of +1, with one unpaired electron and 88% of the atoms' spin on three O, one O atom nearby moves 1.6 Å towards the site, and then has 2 O at 1.37 Å. At a charge of +3, with one unpaired electron and 54% of the atoms' spin on one O, one O atom nearby moves 1.6 Å, and then has 2 O at 1.42 to 1.47 Å, while one other O atom moves 1.5 Å, and 5 atoms have between them formed 3 O–O bonds of 1.38 to 1.47 Å. At a charge of +4, one O atom nearby moves 1.6 Å towards the site, and then has 2 O at 1.34 to 1.40 Å, while one other O atom moves 1.4 Å, and 5 atoms have between them formed 3 O–O bonds of 1.33 to 1.40 Å.", "At a charge of +3, HSE06 leaves a force of 1.6 eV/Å, net of any in the perfect cell, on an atom, so that state might gain up to some tenths of an eV by relaxing.", "Separate calculations, on this crystal or similar ones, suggest that, at a charge of +3, +2, +1, 0, −1, −2, −3 or −4, the vacancy may have a lower structure than this search found, in which an atom of another element has left its own site for the empty one. So the values that this is estimated to change most aren't given, and others may be off by some tenths of an eV. The other values and notes are for the structures that were found, which may persist behind a barrier that wasn't calculated."], "on_the_method": {"known_error": "This sort of defect wasn't checked systematically, but donors' levels deeper than 0.1 eV were 0.3 eV from measured ones on average, and anion vacancies' 0.5 eV."}}, "run_times": {"this_property": ["Our DFT code, HSE06 single point (10 atoms, 4×4×4 k-mesh): 8 s on 16 vCPUs (AMD EPYC).", "Our DFT code, r²SCAN single point with band energies (10 atoms, 5×5×5 k-mesh, bands at 4 k-points): 8 s on 4 vCPUs (Intel Xeon).", "Our DFT code, r²SCAN DFPT Γ-point phonons, permittivity and Born charges with their ground state (10 atoms, 4×4×4 k-mesh, further k-points of its own for the field's response): 24 s on 4 vCPUs (AMD EPYC).", "pydefect, finite-size charge corrections, 75 runs: 1 to 5 s each on 4 vCPUs, summing to 3.3 min.", "Its runs, timed or not, include those on the perfect crystal, and the semilocal search for the defect's structures."]}}